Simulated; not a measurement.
{"formula": "NbNi9Si2", "space_group": "P4/mmm", "property": "plasma frequency and Fermi velocity", "method": {"name": "r²SCAN", "program": "The DFT code and BoltzTraP2 26.3.1", "known_error": "In our tests on 28 metals, its plasma frequencies missed the measured ones by 13% in the median and were mostly too high, most of all in the magnets Fe and FeSn, at 1.7 and 2.6 times the measured."}, "notes": ["BoltzTraP2 interpolated the bands from 980 irreducible k-points. The sums over the Fermi surface are at 300 K, without spin–orbit coupling. The plasma frequency is Drude's, unscreened. All electrons are taken to have one mean free path λ, which isn't calculated. Correlations that make electrons heavier are left out."], "values": {"plasma_frequency_eV": 2.19, "rms_fermi_velocity_1e5_m_per_s": 2.43, "resistivity_times_mean_free_path_1e-16_ohm_m2": 26.5, "lowest_plasma_frequency_eV": 1.12, "highest_plasma_frequency_eV": 2.56, "resistivity_times_mean_free_path_along_best_axis_1e-16_ohm_m2": 19.8, "resistivity_times_mean_free_path_along_worst_axis_1e-16_ohm_m2": 83.5}, "structure": {"cell": {"a": 3.544, "c": 10.473}, "sites": [["Nb", "1a", 0, 0, 0], ["Ni", "1c", 0.5, 0.5, 0], ["Ni", "2e", 0, 0.5, 0.5], ["Ni", "2h", 0.5, 0.5, 0.3381], ["Ni", "4i", 0, 0.5, 0.1761], ["Si", "2g", 0, 0, 0.3408]], "relaxed_in": "r²SCAN", "starting_structure": "a calculated one from the Alexandria database"}, "ground_state": {"method": "r²SCAN", "program": "dft", "energy_above_hull_meV_per_atom": 21, "magnetic_order": "none"}, "notes_on_the_results": {"notes": ["The plasma frequency is 2.56 eV in the ab plane and 1.12 along c, with a root mean square of 2.19. On their own k-mesh, these sums have 0.34 states per eV and atom at the Fermi level.", "The resistivity times λ is 19.8 × 10⁻¹⁶ Ω m² in the ab plane and 83.5 along c, with a harmonic mean of 26.5."]}, "run_times": {"this_property": ["r²SCAN single point with band energies (12 atoms, 324 k-points, bands at 72 k-points): 16 s on 4 vCPUs (AMD EPYC).", "r²SCAN single point with band energies, 7 runs (12 atoms, 324 k-points): from 8 s (bands at 371 k-points) to 21 s (bands at 320 k-points) on 16 vCPUs (AMD EPYC), summing to 1.7 min.", "BoltzTraP2, band interpolation and Boltzmann transport, 4 runs (12 atoms, 10 bands): from 3 s (72 irreducible k-points) to 9 s (980 irreducible k-points) on 4 vCPUs (Intel Xeon), summing to 19 s.", "Together these used 30 vCPU-minutes."]}}